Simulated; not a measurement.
{"title": "A matched pair for the selective deposition of Ru: Ru(tmm)(CO)₃, with BuPO₃H₂ as the inhibitor, on TiSi₂(001) and on SiO₂", "precursor": "Ru(tmm)(CO)₃ [tricarbonyl(trimethylenemethane)ruthenium]", "inhibitor": "BuPO₃H₂ [butylphosphonic acid]", "co-reactant": "H₂ [hydrogen]", "series": ["Selective deposition: Ru(tmm)(CO)₃ [tricarbonyl(trimethylenemethane)ruthenium], after BuPO₃H₂ [butylphosphonic acid], on two surfaces. The first is each member in turn, and the second is amorphous SiO₂ with 4.1 OH per nm²", "Selective deposition: Ru(tmm)(CO)₃ [tricarbonyl(trimethylenemethane)ruthenium], after each inhibitor, on two surfaces. The first is bare C54-TiSi₂(001), and the second is amorphous SiO₂ with 4.1 OH per nm²"], "method": "Plane-wave PAW DFT, on periodic slabs. Learned potentials quenched any glass and proposed the poses and paths, and r²SCAN+rVV10 refined the lowest, so it gives the structures, bond lengths and charges. The other functionals' energies are single points on those structures, with hybrids only where the slab has a gap. A lower pose or path may exist, and only a few sorts of first reaction were searched. On a layer those were up to three sorts at what is left of the surface, and one attack on the inhibitor.", "known_errors": "Such calculations failed our test of whether they predict a measured selectivity. A kinetic rule, which we fixed beforehand, turned their energies into a call of growth on one surface, on the other, or with no selectivity. It was right for 22 of 50 published cases (44%), where always saying “no selectivity” is right for 25. Of the 25 selective cases it got 6 and had 3 backwards, and it called 9 of the other 25 selective. Where all the functionals agreed it was right for 19 of 38. On 24 further cases it got 11, as does that same guess. This tests the slabs, the energies and that rule together, and says nothing of any one energy's accuracy. The simpler comparisons of rates that are given here weren't tested themselves, and neither they nor the methods' agreement should be read as a forecast of whether or where a film grows. Each surface is one small, ideal patch, which is taken to stay as it is. A rate is that of the most reactive site that was found, however scarce, so a face with few such sites can seem as reactive as one with many. Steps, grain boundaries, dirt, later reactions, the precursor's decomposition in the gas and the growth of nuclei are left out, so a ratio of first steps' rates isn't a film's selectivity. This method's transition states missed our check against measurements: r²SCAN+rVV10 put 18 of 19, mostly of small molecules on silicon and metals, lower against the gas than experiments do, and was off by 0.38 eV on average (76% of their mean size, or 3.7 decades in a rate at 250 °C), and rev-vdW-DF2 by 0.30 eV (59%). A second check judged r²SCAN+rVV10's mean errors by pass marks that we fixed beforehand. Its measurements are mostly of small molecules, and its desorptions mostly of weakly bound ones, near 200 K. The 55 free-energy barriers to desorption from metals were 22% off, mostly too high, which passes, but is no better than guessing one value for all (rev-vdW-DF2 was 30% off, mostly too low, and misses). Without Au and Ag r²SCAN+rVV10's error is 32%, which would miss. The 31 on bare oxides and graphite were 18% off, which passes (rev-vdW-DF2 was 29% off, and misses). The 20 prefactors of desorption were 1.5 decades off, mostly too high, which only just passes, but is no better than guessing one value for all. The 16 free-energy barriers to a first reaction on metals were 26% off, mostly too low, which misses (rev-vdW-DF2 was 26% off, mostly too low, and misses). The 14 free-energy barriers to a layer's decomposition on metals were 51% off, mostly too high, which misses, and is no better than guessing one value for all (rev-vdW-DF2 was 50% off, and misses). The worst was four times too high, in a perfect layer that left its fragments no free site, and 3 more layers gave no value. The 10 chances that a precursor reacts at a collision were 4.2 decades off, too high in 8, which misses, and is no better than guessing one value for all (rev-vdW-DF2 was 4.0 decades off, too high in 8, and misses). About half of those references are our estimates from the dose that saturates a face, whereas the calculation is for its best site. The 12 chances that H₂ or CH₄ reacts at a collision with a metal were 1.6 decades off, too high in 12, which passes (rev-vdW-DF2 was 1.0 decades off, too high in 10, and passes). The 43 full layers' densities were 27% off, which misses. On metals the outcome was right for 42 of 43 molecules that react on heating, and 18 of 27 that leave whole, which misses. Another 5 of its slowest cases hadn't ended. No rate was checked for a precursor of Mo, Ru or Hf, on a native oxide, or for any precursor on a layer. The TiSi₂(001) slab isn't in its lowest form. The values here count from the slab as it was prepared, unless they say otherwise. We didn't test whether a state has taken a lower form. The SiO₂ slab isn't in its lowest form. The values here count from the slab as it was prepared, unless they say otherwise.", "definitions": "Energies are electronic ones, in eV, with no zero-point term. A binding energy, a top and a reaction energy count from the surface and the molecule apart, and are negative where they lie lower. A reaction's top is its highest saddle, or what stands in for one, and its products may lie higher still. Its barrier is that top above the whole molecule's bound state, as it's given. No barrier was searched between that state and the gas or a path's start, so the desorption barrier is taken as the binding's size. A reaction's values are those of the site where its path was followed, and its product may lie lower at another. A table of the fastest reaction's rates takes each method's own fastest at each temperature. But on a layer each reaction's way in from the gas was followed too, and gives the top where it's the harder step. A layer's loss counts from the intact layer, with any co-reactant apart. It's that of one of the better-held molecules, so a weaker one may go sooner, and the last ones later. A method that has no value for it is given r²SCAN+rVV10's in the fates. Those and the uptakes are a freshly dosed layer's, before any co-reactant. A star marks what is bound to the surface, and ·H a molecule or ligand that has taken up a hydrogen.", "rates": {"about": "Rates are by transition-state theory, from each named method's energies on r²SCAN+rVV10's structures, with a value for each temperature. The spread is the range of the methods' logarithms. rev-vdW-DF2 and optB88-vdW are close kin, so their agreement shows little. Gases are ideal, with their translation, rigid rotation, symmetry number and spin. Calculated vibrations are r²SCAN+rVV10's harmonic ones, of the whole molecule and of the surface's light atoms that it engages. A small imaginary one counts as real, and any under 50 cm⁻¹ is raised to that. Estimated vibrations come from a rule of ours, which turns a gas's rigid motions into soft vibrations and is fitted to calculated ones, so their prefactors are only typical ones. On 919 calculated states, most of them outside that fit, it misses the free energy's thermal part by 12% on average (about 13-fold in a rate at 280 °C), and by far more with bulky ligands, so it's shifted to match a like calculated state where there is one. For a bulky precursor that is bonded or reacting on an insulator's layer, that shift instead comes from fits of ours to how tightly its structure is held, made on about 4,000 calculated states. With each face left out in turn, they miss those states' thermal part by 5% on average (about threefold in a rate at 250 °C). They're less sure in the most crowded states, and at a top that is no saddle. On a conductor's layer the same fits are used, and are less sure, since they were made on insulators. They're corrected there by half of their mean miss on the clean face, for that precursor or else for others. Every site is taken to cover 0.2 nm², to match the calculated one, to ignore its neighbours and to trap each molecule that strikes it while it's empty. Desorption follows from that by detailed balance. “At once” marks a constant over kT/h, about 10¹³ s⁻¹, where this theory fails and no spread is given. A reaction's rate is how fast an unreacted site is converted for good, if that were its only reaction. A product can fall back until its by-product leaves, or until a further step uses it up, which is assumed to take a second. Only the time that a site spends unreacted is counted, so a rate can exceed that step's. A layer's group that leaves as a molecule counts as lost only once it's in the gas. An H atom that splits off an arriving molecule on a metal is assumed not to return. The rate includes the wait for a molecule, so it can't exceed the collisions, and methods that all reach that limit may still differ on the barrier. Tunnelling, other conformers and a weakly bound molecule's free gliding are left out, so the spread isn't the whole error. These are single steps on an ideal face, and not rates of growth.", "celsius": [150, 250, 350], "pressures_Pa": {"precursor": 10, "inhibitor": 100, "co-reactant": 100}}, "surfaces": {"TiSi₂(001)": {"is": "bare C54-TiSi₂(001)", "note": "This four-layer slab takes a slight (2×1) distortion, which is calculated and not a measured one.", "work_function_eV": {"r²SCAN+rVV10": 3.84}}, "SiO₂": {"is": "amorphous SiO₂ with 4.1 OH per nm²", "note": "This is one patch of 1.5 nm² of one glass, whose sites differ from each other and from other patches'. It has strained small rings, and hollows about 5 Å deep.", "its_form_here": "These are the values of another form of the surface, 0.02 eV below the prepared one in r²SCAN+rVV10, to which it relaxed once a molecule was taken off.", "slab's_band_edges_from_the_vacuum_eV": {"r²SCAN+rVV10": {"highest_filled": -7.92, "lowest_empty": -1.73}, "HSE06-D3(BJ)": {"highest_filled": -8.86, "lowest_empty": -1.55}}}}, "precursor_on_the_clean_surfaces": {"TiSi₂(001)": {"cell": "1.57 nm², 96 atoms before the gas, 3×3 k-points and 540 eV", "whole_molecule": {"held_by": "2 bonds between its O and the face's Ti, 4 bonds between its C and the face's Si, 1 bond between its Ru and the face's Si and 3 bonds between its C and the face's Ti", "shortest_distances_Å": {"its O to the face's Ti": 1.9, "its C to the face's Si": 1.9, "its Ru to the face's Si": 2.44}, "its_most_stretched_bond": "C–O, by 20%", "bader_charge_of_the_bound_molecule_e": -3.59, "binding_energy_eV": {"r²SCAN+rVV10": -2.98, "rev-vdW-DF2": -2.72, "optB88-vdW": -2.64, "spread": "0.34 eV (11%)"}, "vibrations": "calculated", "desorption": {"log10_rate_constant_per_second": {"r²SCAN+rVV10": [-14.8, -8.0, -3.4], "rev-vdW-DF2": [-11.7, -5.5, -1.3], "optB88-vdW": [-10.8, -4.7, -0.6], "spread": [4.0, 3.3, 2.8]}}}, "fastest_reaction_by_r²SCAN+rVV10_at_250_C": {"equation": "Ru(tmm)(CO)₃ → Ru(CO)₃* + tmm*", "doubts": ["Some of these results are doubtful; see the notes after them."], "sort": "scission of its Ru–tmm bond", "lengths_at_its_top_Å": {"Ru–C, parting": 2.78}, "bader_charge_of_the_gas's_atoms_at_its_end_e": -2.51, "reaction_energy_eV": {"r²SCAN+rVV10": -4.21, "rev-vdW-DF2": -3.87, "optB88-vdW": -3.89, "spread": "0.34 eV (8%)"}, "vibrations": "calculated and estimated", "notes_on_the_results": {"doubts": ["A constrained structure stands in for its transition state, so its rate is rough."]}}, "log10_rate_of_the_fastest_reaction_per_site_per_second": {"r²SCAN+rVV10": [4.2, 4.2, 4.1], "rev-vdW-DF2": [4.2, 4.2, 4.1], "optB88-vdW": [4.2, 4.2, 4.1], "spread": [0.0, 0.0, 0.0]}, "other_reactions": [{"equation": "Ru(tmm)(CO)₃ → Ru(tmm)(CO)₂* + CO*, with further changes of bonds", "doubts": ["Some of these results are doubtful; see the notes after them."], "r²SCAN+rVV10": {"reaction_energy_eV": -3.96}, "notes_on_the_results": {"doubts": ["Bonds other than its own changed too, and the energies include that.", "Its reaction energy is that of a lower form of the product, to which no way was calculated."]}}]}, "SiO₂": {"cell": "1.45 nm², 101 atoms before the gas, 1×1 k-points and 540 eV", "whole_molecule": {"held_by": "1 hydrogen bond between its O and the face's H", "shortest_distances_Å": {"its O to the face's H": 2.04}, "bader_charge_of_the_bound_molecule_e": 0.04, "binding_energy_eV": {"r²SCAN+rVV10": -0.86, "rev-vdW-DF2": -0.73, "optB88-vdW": -1.06, "HSE06-D3(BJ)": -0.93, "ωB97M-V": -0.89, "spread": "0.33 eV (38%)"}, "vibrations": "calculated", "desorption": {"log10_rate_constant_per_second": {"r²SCAN+rVV10": [8.8, 10.5, 11.6], "rev-vdW-DF2": [10.3, 11.7, 12.7], "optB88-vdW": [6.3, 8.5, 9.9], "HSE06-D3(BJ)": [7.9, 9.8, 11.0], "ωB97M-V": [8.4, 10.2, 11.4], "spread": [4.0, 3.2, 2.8]}}}, "fastest_reaction_by_r²SCAN+rVV10_at_250_C": {"equation": "O–H* + Ru(tmm)(CO)₃ → O–Ru(CO)₃(tmm·H)*", "doubts": ["Some of these results are doubtful; see the notes after them."], "sort": "addition of the face's O–H to its tmm ligand and its Ru", "lengths_at_its_top_Å": {"O–H, parting": 1.51, "H–C, forming": 1.3, "Ru–O, forming": 3.41}, "bader_charge_of_the_gas's_atoms_at_its_end_e": 0.73, "reaction_energy_eV": {"r²SCAN+rVV10": -1.23, "rev-vdW-DF2": -1.05, "optB88-vdW": -1.39, "HSE06-D3(BJ)": -1.19, "ωB97M-V": -1.33, "spread": "0.34 eV (28%)"}, "vibrations": "calculated", "notes_on_the_results": {"doubts": ["By r²SCAN+rVV10 at 250 °C its product mostly falls back, so its rate rests on the assumed further step, and would be higher if that is quicker.", "Its reaction energy is that of a lower form of the product, to which no way was calculated."]}}, "log10_rate_of_the_fastest_reaction_per_site_per_second": {"r²SCAN+rVV10": [-3.4, -3.8, -5.5], "rev-vdW-DF2": [-4.3, -5.5, -6.9], "optB88-vdW": [-0.3, -2.2, -4.2], "HSE06-D3(BJ)": [-2.8, -4.1, -5.8], "ωB97M-V": [-3.0, -3.0, -4.6], "spread": [4.0, 3.3, 2.7]}, "other_reactions": [{"equation": "Ru(tmm)(CO)₃ → Ru(tmm)(CO)₂* + CO", "doubts": ["Some of these results are doubtful; see the notes after them."], "r²SCAN+rVV10": {"reaction_energy_with_the_by_product_in_the_gas_eV": 0.93}, "notes_on_the_results": {"doubts": ["Its saddle is very loose, or another motion's."]}}]}}, "inhibitor_on_the_clean_surfaces": {"SiO₂": {"cell": "1.45 nm², 101 atoms before the gas, 1×1 k-points and 540 eV", "whole_molecule": {"held_by": "2 hydrogen bonds between its O and the face's H and 2 hydrogen bonds between its H and the face's O", "shortest_distances_Å": {"its O to the face's H": 1.61, "its H to the face's O": 1.77}, "bader_charge_of_the_bound_molecule_e": 0.02, "binding_energy_eV": {"r²SCAN+rVV10": -1.62, "rev-vdW-DF2": -1.52, "optB88-vdW": -1.73, "HSE06-D3(BJ)": -1.7, "ωB97M-V": -1.57, "spread": "0.21 eV (13%)"}, "vibrations": "calculated", "desorption": {"log10_prefactor_per_second_at_250_C": 20.7, "log10_rate_constant_per_second": {"r²SCAN+rVV10": [2.3, 5.8, 8.2], "rev-vdW-DF2": [3.5, 6.8, 9.0], "optB88-vdW": [1.0, 4.8, 7.3], "HSE06-D3(BJ)": [1.3, 5.0, 7.5], "ωB97M-V": [2.9, 6.3, 8.6], "spread": [2.5, 2.0, 1.7]}}}, "fastest_reaction_by_r²SCAN+rVV10_at_250_C": {"equation": "OH* + BuPO₃H₂ → O₂P(OH)Bu* + H₂O", "sort": "condensation of its O–H with the face's O–H group", "lengths_at_its_top_Å": {"O–H, parting": 1.57, "Si–O, parting": 2.0, "H–O, forming": 1.0, "Si–O, forming": 1.71}, "barrier_eV": {"r²SCAN+rVV10": 0.97, "rev-vdW-DF2": 1.0, "optB88-vdW": 1.03, "HSE06-D3(BJ)": 1.06, "ωB97M-V": 0.96, "spread": "0.10 eV (10%)"}, "top_eV": {"r²SCAN+rVV10": -0.66, "rev-vdW-DF2": -0.52, "optB88-vdW": -0.7, "HSE06-D3(BJ)": -0.65, "ωB97M-V": -0.61, "spread": "0.18 eV (27%)"}, "reaction_energy_with_the_by_product_in_the_gas_eV": {"r²SCAN+rVV10": -0.85, "rev-vdW-DF2": -0.8, "optB88-vdW": -0.96, "HSE06-D3(BJ)": -0.97, "ωB97M-V": -0.88, "spread": "0.17 eV (20%)"}, "the_same_with_the_product_settled_to_a_lower_form_which_the_rates_do_not_use_eV": {"r²SCAN+rVV10": -1.06, "rev-vdW-DF2": -1.01, "optB88-vdW": -1.19, "HSE06-D3(BJ)": -1.18, "ωB97M-V": -1.04, "spread": "0.18 eV (17%)"}, "desorption_barrier_of_the_by_product_eV": {"r²SCAN+rVV10": 0.46, "rev-vdW-DF2": 0.36, "optB88-vdW": 0.41, "HSE06-D3(BJ)": 0.38, "ωB97M-V": 0.41, "spread": "0.10 eV (22%)"}, "vibrations": "calculated", "log10_prefactor_per_second_at_250_C": 12.1}, "log10_rate_of_the_fastest_reaction_per_site_per_second": {"r²SCAN+rVV10": [0.5, 2.1, 1.3], "rev-vdW-DF2": [0.1, 0.9, 0.2], "optB88-vdW": [-0.2, 2.0, 1.7], "HSE06-D3(BJ)": [-0.6, 1.7, 1.2], "ωB97M-V": [0.6, 1.7, 0.9], "spread": [1.2, 1.2, 1.5]}, "other_reactions": [{"equation": "BuPO₃H₂ → O₂P(OH)Bu* + H*, by O–H scission, opening one of the face's Si–O bonds", "doubts": ["Some of these results are doubtful; see the notes after them."], "notes_on_the_results": {"doubts": ["At 250 °C its product mostly falls back.", "Its top has no imaginary vibration among the atoms that were moved, so it's very flat, or needs more of the face to move.", "Its reaction energy is that of a lower form of the product, to which no way was calculated."]}}]}}, "inhibitor_layers": {"TiSi₂(001)": {"form": "a layer of PC₄H₁₀O₃ and H from BuPO₃H₂, held by O–Ti bonds (BuPO₃H₂ → PC₄H₁₀O₃* + H*)", "doubts": ["Some of these results are doubtful; see the notes after them."], "molecules_in_the_cell": 6, "molecules_per_nm2": 3.8, "height_Å": 7.9, "bonds_to_the_face": {"O–Ti": {"for_each_molecule": 1.2, "mean_Å": 1.99}, "O–Si": {"for_each_molecule": 0.3, "mean_Å": 1.73}}, "share_of_the_face_hidden_from_above": 0.98, "widest_opening_from_above_Å": 0.6, "widest_opening_with_one_missing_Å": 1.3, "energy_of_adding_the_first_eV": {"r²SCAN+rVV10": -3.53, "rev-vdW-DF2": -3.34, "optB88-vdW": -3.5, "spread": "0.19 eV (5%)"}, "loss_by_heat": {"equation": "C₄H₁₀O₃P* → C₄H₁₀O₂P* + O*", "doubts": ["An acid's layer on a metal may also decompose by C–H scission, which wasn't searched, and so may go far sooner than this.", "Some of these results are doubtful; see the notes after them."], "reaction_energy_eV": {"r²SCAN+rVV10": 0.43, "rev-vdW-DF2": 0.32, "optB88-vdW": 0.35, "spread": "0.11 eV (26%)"}, "vibrations": "calculated and estimated", "notes_on_the_results": {"doubts": ["In C₄H₁₀O₃P* → C₄H₁₀O₂P* + O* nothing was followed to the gas. Its products lie where the path ended, which may be far above their lowest places. So the molecule may decompose nearly as fast as it crosses that top."]}}, "loss_by_H₂": {"equation": "C₄H₁₀O₃P* + H₂ → BuPO₃H₂ + H*", "doubts": ["Some of these results are doubtful; see the notes after them."], "note": "In r²SCAN+rVV10 its top is crossed far faster than this, and the rate is set by the escape of what leaves.", "reaction_energy_with_the_by_product_adsorbed_eV": {"r²SCAN+rVV10": 0.68, "rev-vdW-DF2": 0.62, "optB88-vdW": 0.68, "spread": "0.06 eV (9%)"}, "the_same_with_the_product_settled_to_a_lower_form_which_the_rates_do_not_use_eV": {"r²SCAN+rVV10": 3.11, "rev-vdW-DF2": 2.88, "optB88-vdW": 3.31, "spread": "0.43 eV (14%)"}, "vibrations": "calculated", "notes_on_the_results": {"doubts": ["A stretch of its way has no located saddle, and a higher one may lie there.", "The layer is crowded, in that its weakest molecule gains 1.1 eV less than a lone one in r²SCAN+rVV10. Any one molecule's loss can relieve that, so a fast loss may only thin the layer."]}}, "notes_on_the_results": {"doubts": ["Its first molecule's energy is -3.53 eV in r²SCAN+rVV10, where the separate calculation of its reactions on the clean face gave -3.08, at another site or in another pose or cell."]}}, "SiO₂": {"form": "a layer of PC₄H₁₀O₃ from BuPO₃H₂, held by O–Si bonds, in place of some of the face's OH (BuPO₃H₂ + OH* → PC₄H₁₀O₃* + H₂O)", "molecules_in_the_cell": 5, "molecules_per_nm2": 3.4, "height_Å": 6.0, "bonds_to_the_face": {"O–Si": {"for_each_molecule": 1.0, "mean_Å": 1.62}}, "hydrogen_bonds": {"the face's O–H to its O": {"for_each_molecule": 0.2, "mean_Å": 1.59}, "its O–H to the face's O": {"for_each_molecule": 0.2, "mean_Å": 1.89}}, "share_of_the_face_hidden_from_above": 0.88, "widest_opening_from_above_Å": 2.2, "widest_opening_with_one_missing_Å": 2.9, "face's_protons_left_in_the_cell": {"O–H": 1}, "energy_of_adding_the_first_eV": {"r²SCAN+rVV10": -1.03, "rev-vdW-DF2": -1.0, "optB88-vdW": -1.17, "HSE06-D3(BJ)": -1.16, "ωB97M-V": -1.01, "spread": "0.17 eV (17%)"}, "loss_by_heat": {"equation": "C₄H₁₀O₃P* + H* → BuPO₃H₂", "doubts": ["Some of these results are doubtful; see the notes after them."], "note": "In r²SCAN+rVV10 its top is crossed far faster than this, and the rate is set by the escape of what leaves.", "reaction_energy_with_the_by_product_in_the_gas_eV": {"r²SCAN+rVV10": 3.76, "rev-vdW-DF2": 3.46, "optB88-vdW": 3.73, "HSE06-D3(BJ)": 3.72, "ωB97M-V": 3.72, "spread": "0.30 eV (8%)"}, "vibrations": "calculated", "notes_on_the_results": {"doubts": ["The layer is crowded, in that its weakest molecule gains 0.4 eV less than a lone one in r²SCAN+rVV10. Any one molecule's loss can relieve that, so a fast loss may only thin the layer.", "At the end of the path of C₄H₁₀O₃P* + H* → BuPO₃H₂, what should leave has given a proton away, and is still bonded to the face's Si. So that state isn't the equation's products, and no energy is given for those on the surface."]}}, "loss_by_H₂": {"equation": "C₄H₁₀O₃P* + H₂ → BuPO₃H₂ + H*", "doubts": ["Some of these results are doubtful; see the notes after them."], "vibrations": "calculated", "notes_on_the_results": {"doubts": ["The layer is crowded, in that its weakest molecule gains 0.4 eV less than a lone one in r²SCAN+rVV10. Any one molecule's loss can relieve that, so a fast loss may only thin the layer."]}}}}, "precursor_on_a_full_layer": {"TiSi₂(001)": {"cell": "1.57 nm², with 210 atoms in the slab and its layer, 2×2 k-points and a cutoff of 540 eV", "not_searched": ["The products of scission of its Ru–tmm bond didn't keep their bonds as DFT relaxed them.", "The products of scission of its Ru–CO bond didn't keep their bonds as DFT relaxed them."], "whole_molecule": {"held_by": "no bond or hydrogen bond, going by distances", "shortest_distances_Å": {"its O to an inhibitor's H": 2.4}, "height_of_its_Ru_above_the_undisturbed_layer's_highest_heavy_atom_Å": -0.4, "bader_charge_of_the_bound_molecule_e": -0.01, "binding_energy_eV": {"r²SCAN+rVV10": -0.73, "rev-vdW-DF2": -0.62, "optB88-vdW": -0.95, "spread": "0.33 eV (45%)"}, "vibrations": "estimated", "desorption": {"log10_prefactor_per_second_at_250_C": 17.6, "log10_rate_constant_per_second": {"r²SCAN+rVV10": [10.2, 11.6, 12.6], "rev-vdW-DF2": [11.5, 12.7, "at once"], "optB88-vdW": [7.6, 9.5, 10.8], "spread": [3.9, 3.2, null]}}}, "fastest_reaction_by_r²SCAN+rVV10_at_250_C": {"equation": "[C₄H₉O₃P]* + Ru(tmm)(CO)₃ → [C₄H₉O₃P]Ru(tmm)(CO)₂* + CO, where the inhibitor's group is in square brackets", "sort": "an attack at a lone pair of the inhibitor's O", "lengths_at_its_top_Å": {"Ru–C, parting": 3.15, "Ru–O, forming": 3.14}, "barrier_eV": {"r²SCAN+rVV10": 2.23, "rev-vdW-DF2": 2.21, "optB88-vdW": 2.1, "spread": "0.13 eV (6%)"}, "reaction_energy_with_the_by_product_in_the_gas_eV": {"r²SCAN+rVV10": 1.09, "rev-vdW-DF2": 1.26, "optB88-vdW": 0.89, "spread": "0.37 eV (34%)"}, "desorption_barrier_of_the_by_product_eV": "The products lie under 0.1 eV higher apart than where the path ended, which may be a strained state.", "vibrations": "estimated", "log10_prefactor_per_second_at_250_C": 12.0}, "log10_rate_of_the_fastest_reaction_per_site_per_second": {"r²SCAN+rVV10": [-19.8, -16.3, -13.9], "rev-vdW-DF2": [-20.7, -17.1, -14.6], "optB88-vdW": [-15.6, -13.0, -11.1], "spread": [5.1, 4.1, 3.5]}}, "SiO₂": {"cell": "1.45 nm², with 181 atoms in the slab and its layer, 1×1 k-points and a cutoff of 540 eV", "whole_molecule": {"held_by": "no bond or hydrogen bond, going by distances", "shortest_distances_Å": {"its H to an inhibitor's O": 2.42}, "height_of_its_Ru_above_the_undisturbed_layer's_highest_heavy_atom_Å": -0.8, "bader_charge_of_the_bound_molecule_e": -0.01, "binding_energy_eV": {"r²SCAN+rVV10": -0.77, "rev-vdW-DF2": -0.65, "optB88-vdW": -0.97, "HSE06-D3(BJ)": -0.75, "ωB97M-V": -0.83, "spread": "0.32 eV (42%)"}, "vibrations": "estimated", "desorption": {"log10_prefactor_per_second_at_250_C": 17.6, "log10_rate_constant_per_second": {"r²SCAN+rVV10": [11.0, 12.3, "at once"], "rev-vdW-DF2": [12.4, "at once", "at once"], "optB88-vdW": [8.6, 10.3, 11.5], "HSE06-D3(BJ)": [11.2, 12.5, "at once"], "ωB97M-V": [10.3, 11.7, 12.6], "spread": [3.8, null, null]}}}, "fastest_reaction_by_r²SCAN+rVV10_at_250_C": {"equation": "[C₄H₁₀O₃P]* + Ru(tmm)(CO)₃ → [C₄H₁₀O₃P]Ru(tmm)(CO)₂* + CO, where the inhibitor's group is in square brackets", "doubts": ["Some of these results are doubtful; see the notes after them."], "sort": "an attack at a lone pair of the inhibitor's O", "lengths_at_its_top_Å": {"Ru–C, parting": 2.68, "Ru–O, forming": 2.78}, "barrier_eV": {"r²SCAN+rVV10": 1.89, "rev-vdW-DF2": 1.95, "optB88-vdW": 1.79, "HSE06-D3(BJ)": 1.96, "ωB97M-V": 1.73, "spread": "0.23 eV (12%)"}, "reaction_energy_with_the_by_product_in_the_gas_eV": {"r²SCAN+rVV10": 0.86, "rev-vdW-DF2": 1.02, "optB88-vdW": 0.65, "HSE06-D3(BJ)": 0.88, "ωB97M-V": 0.49, "spread": "0.53 eV (62%)"}, "desorption_barrier_of_the_by_product_eV": {"r²SCAN+rVV10": 0.28, "rev-vdW-DF2": 0.23, "optB88-vdW": 0.37, "HSE06-D3(BJ)": 0.29, "ωB97M-V": 0.31, "spread": "0.14 eV (50%)"}, "vibrations": "estimated", "log10_prefactor_per_second_at_250_C": 12.7, "notes_on_the_results": {"doubts": ["Its saddle wasn't followed down to the reactants and the products."]}}, "log10_rate_of_the_fastest_reaction_per_site_per_second": {"r²SCAN+rVV10": [-15.5, -12.7, -10.8], "rev-vdW-DF2": [-17.6, -14.4, -12.2], "optB88-vdW": [-11.9, -9.8, -8.4], "HSE06-D3(BJ)": [-16.4, -13.5, -11.5], "ωB97M-V": [-12.8, -10.6, -9.0], "spread": [5.7, 4.6, 3.8]}}}, "precursor_on_a_layer_with_one_molecule_missing": {"TiSi₂(001)": {"cell": "1.57 nm², with 191 atoms in the slab and its layer, 2×2 k-points and a cutoff of 540 eV", "not_searched": ["The products of scission of its Ru–tmm bond didn't keep their bonds as DFT relaxed them."], "whole_molecule": {"held_by": "no bond or hydrogen bond, going by distances", "shortest_distances_Å": {"its O to an inhibitor's H": 2.4}, "height_of_its_Ru_above_the_undisturbed_layer's_highest_heavy_atom_Å": -1.8, "bader_charge_of_the_bound_molecule_e": -0.01, "binding_energy_eV": {"r²SCAN+rVV10": -0.8, "rev-vdW-DF2": -0.65, "optB88-vdW": -1.01, "spread": "0.36 eV (45%)"}, "vibrations": "estimated", "desorption": {"log10_prefactor_per_second_at_250_C": 17.6, "log10_rate_constant_per_second": {"r²SCAN+rVV10": [10.7, 12.0, 12.9], "rev-vdW-DF2": [12.4, "at once", "at once"], "optB88-vdW": [8.1, 9.9, 11.1], "spread": [4.3, null, null]}}}, "fastest_reaction_by_r²SCAN+rVV10_at_250_C": {"equation": "[C₄H₁₀O₃P]* + Ru(tmm)(CO)₃ → [C₄H₁₀O₃P]Ru(tmm)(CO)₂* + CO, where the inhibitor's group is in square brackets", "doubts": ["Some of these results are doubtful; see the notes after them."], "sort": "an attack at a lone pair of the inhibitor's O", "lengths_at_its_top_Å": {"Ru–C, parting": 2.84, "Ru–O, forming": 2.72}, "barrier_eV": {"r²SCAN+rVV10": 1.85, "rev-vdW-DF2": 1.83, "optB88-vdW": 1.76, "spread": "0.09 eV (5%)"}, "top_eV": {"r²SCAN+rVV10": 1.05, "rev-vdW-DF2": 1.18, "optB88-vdW": 0.75, "spread": "0.43 eV (41%)"}, "reaction_energy_with_the_by_product_in_the_gas_eV": {"r²SCAN+rVV10": 0.76, "rev-vdW-DF2": 0.91, "optB88-vdW": 0.55, "spread": "0.36 eV (47%)"}, "desorption_barrier_of_the_by_product_eV": {"r²SCAN+rVV10": 0.17, "rev-vdW-DF2": 0.16, "optB88-vdW": 0.24, "spread": "0.08 eV (47%)"}, "vibrations": "estimated", "log10_prefactor_per_second_at_250_C": 12.7, "notes_on_the_results": {"doubts": ["Its saddle wasn't followed down to the reactants and the products."]}}, "log10_rate_of_the_fastest_reaction_per_site_per_second": {"r²SCAN+rVV10": [-13.9, -11.5, -9.7], "rev-vdW-DF2": [-15.5, -12.7, -10.8], "optB88-vdW": [-10.3, -8.6, -7.3], "spread": [5.2, 4.1, 3.5]}}, "SiO₂": {"cell": "1.45 nm², with 165 atoms in the slab and its layer, 1×1 k-points and a cutoff of 540 eV", "not_searched": ["The products of loss of its CO to the gas didn't keep their bonds as DFT relaxed them."], "whole_molecule": {"held_by": "no bond or hydrogen bond, going by distances", "shortest_distances_Å": {"its O to an inhibitor's H": 2.55}, "height_of_its_Ru_above_the_undisturbed_layer's_highest_heavy_atom_Å": -2.1, "bader_charge_of_the_bound_molecule_e": 0.0, "binding_energy_eV": {"r²SCAN+rVV10": -0.7, "rev-vdW-DF2": -0.6, "optB88-vdW": -0.95, "HSE06-D3(BJ)": -0.71, "ωB97M-V": -0.81, "spread": "0.35 eV (50%)"}, "vibrations": "estimated", "desorption": {"log10_prefactor_per_second_at_250_C": 17.6, "log10_rate_constant_per_second": {"r²SCAN+rVV10": [10.5, 11.9, 12.8], "rev-vdW-DF2": [11.7, 12.9, "at once"], "optB88-vdW": [7.6, 9.5, 10.8], "HSE06-D3(BJ)": [10.4, 11.8, 12.7], "ωB97M-V": [9.2, 10.8, 11.9], "spread": [4.1, 3.4, null]}}}, "fastest_reaction_by_r²SCAN+rVV10_at_250_C": {"equation": "[C₄H₁₀O₃P]* + Ru(tmm)(CO)₃ → [C₄H₁₀O₃P]Ru(tmm)(CO)₂* + CO, where the inhibitor's group is in square brackets", "doubts": ["Some of these results are doubtful; see the notes after them."], "sort": "an attack at a lone pair of the inhibitor's O", "lengths_at_its_top_Å": {"Ru–C, parting": 2.69, "Ru–O, forming": 2.71}, "barrier_eV": {"r²SCAN+rVV10": 1.74, "rev-vdW-DF2": 1.69, "optB88-vdW": 1.64, "HSE06-D3(BJ)": 1.74, "ωB97M-V": 1.64, "spread": "0.10 eV (6%)"}, "top_eV": {"r²SCAN+rVV10": 1.03, "rev-vdW-DF2": 1.09, "optB88-vdW": 0.69, "HSE06-D3(BJ)": 1.03, "ωB97M-V": 0.83, "spread": "0.40 eV (39%)"}, "reaction_energy_with_the_by_product_in_the_gas_eV": {"r²SCAN+rVV10": 0.84, "rev-vdW-DF2": 0.89, "optB88-vdW": 0.55, "HSE06-D3(BJ)": 0.76, "ωB97M-V": 0.49, "spread": "0.40 eV (48%)"}, "desorption_barrier_of_the_by_product_eV": {"r²SCAN+rVV10": 0.23, "rev-vdW-DF2": 0.21, "optB88-vdW": 0.29, "HSE06-D3(BJ)": 0.24, "ωB97M-V": 0.25, "spread": "0.08 eV (35%)"}, "vibrations": "estimated", "log10_prefactor_per_second_at_250_C": 13.1, "notes_on_the_results": {"doubts": ["Its saddle wasn't followed down to the reactants and the products."]}}, "log10_rate_of_the_fastest_reaction_per_site_per_second": {"r²SCAN+rVV10": [-13.5, -11.1, -9.4], "rev-vdW-DF2": [-14.2, -11.6, -9.8], "optB88-vdW": [-9.5, -7.8, -6.6], "HSE06-D3(BJ)": [-13.5, -11.0, -9.3], "ωB97M-V": [-11.1, -9.1, -7.7], "spread": [4.7, 3.8, 3.2]}, "other_reactions": [{"equation": "O–H* + Ru(tmm)(CO)₃ → O–Ru(CO)₃(tmm·H)*", "r²SCAN+rVV10": {"reaction_energy_eV": 0.03}, "notes_on_the_results": {"doubts": ["At 250 °C its product mostly falls back."]}}]}}, "comparison": {"about": "These are calculated steps on ideal slabs, and no forecast of whether or where a film grows, even where the methods agree. A rule that we built on such steps called 22 of 50 published cases of selective deposition rightly (44%), where always saying “no selectivity” gets 25. What follows comes from the same states as the rates above. The precursor's uptake is how often an empty site gains it for at least a second. Where the bound molecule stays that long, every collision is assumed to count, less any that a calculated saddle before that state turns back. Otherwise it's the collisions times the chance of its likeliest reaction that leaves its central atom there. It has a range where a product can fall back or carry that atom off, or where the whole molecule, if it ignored its neighbours, would fill most sites but leaves within a second, as the further step that uses that state up takes a second or no time. Where r²SCAN+rVV10 has a by-product leave within that second, its calculated exit is the further step, and gives no range. By our own criterion the inhibitor stays where a lone molecule takes the layer's form within 100 s at 100 Pa, and then can't return to the gas within a second. A form that loses an H to a metal, or an acidic one to a bare metallic nitride's N or a metal's adsorbed O (whose hop to the metal is assumed), stays instead unless it's over 0.2 eV uphill in free energy, with that H adsorbed or gone as H₂ at 0.1 Pa, and always where we lack the H's energy. The layer is then taken to be complete, unless heat removes one of its molecules, or takes one over the top of a scission on a metal (other than a β hydrogen's), within a second, which may only thin it, and the precursor then has no rate. Nor has it where a form that wouldn't last crosses such a top, or loses one of two fragments other than H, sooner than it returns to the gas. Otherwise, where no form stays the surface is taken to be clean, though a few molecules may still break there, and where only another form does, whose layer wasn't calculated, the precursor has no rate. A layer is full by our own cut-off on what a further molecule gains, and a missing molecule's site is as it was before the inhibitor came. Further bonds, cross-links and reactions of a molecule's leftover ligands are left out, and only a few sorts of loss were searched. A form that has given off a by-product is assumed not to return, though on a hydroxylated oxide it might, by taking a neighbouring OH's proton.", "the_inhibitor's_fate": {"TiSi₂(001)": {"note": "These leave out a possible way of decomposing, which wasn't searched.", "r²SCAN+rVV10": ["stays", "stays", "stays"], "rev-vdW-DF2": ["stays", "stays", "thins or decomposes"], "optB88-vdW": ["stays", "stays", "thins or decomposes"]}, "SiO₂": {"r²SCAN+rVV10": ["stays", "stays", "stays"], "rev-vdW-DF2": ["stays", "stays", "stays"], "optB88-vdW": ["stays", "stays", "stays"], "HSE06-D3(BJ)": ["stays", "stays", "stays"], "ωB97M-V": ["stays", "stays", "stays"]}}, "log10_of_the_precursor's_uptake_on_TiSi₂(001)_over_that_on_SiO₂": {"without the inhibitor": {"r²SCAN+rVV10": [7.6, 8.0, "7.0 to 9.6"], "rev-vdW-DF2": [8.5, "7.9 to 9.6", "7.5 to 11.0"], "optB88-vdW": [4.5, "4.7 to 6.4", "4.8 to 8.3"], "spread": [4.0, 3.3, 2.7]}}, "at_250_C": {"the inhibitor": "By r²SCAN+rVV10, on TiSi₂(001) the inhibitor stays, and on SiO₂ it stays. On TiSi₂(001) the layer may decompose far sooner than calculated, by a scission that wasn't searched.", "without the inhibitor": "By r²SCAN+rVV10, on TiSi₂(001) the precursor binds by 3.0 eV and stays, and is assumed to be taken up at every collision, which is an upper limit, as any barrier on its way in is left out. On SiO₂ the precursor is taken up by reacting (O–H* + Ru(tmm)(CO)₃ → O–Ru(CO)₃(tmm·H)*), at about 10^-4 s⁻¹. Its calculated uptake is at least tenfold faster on TiSi₂(001) by all 3 methods."}}, "run_times": {"about": "Measured hours of all the calculations that this pair draws on, most of which other records share. A card is a GPU.", "programs": ["dft", "dft", "PET-MAD-S 1.6.0", "dft-python", "simple-dftd3 1.7"], "r²SCAN+rVV10": {"core_hours": 1895.62, "card_hours": 0.26}, "rev-vdW-DF2": {"core_hours": 177.18}, "optB88-vdW": {"core_hours": 200.67}, "HSE06-D3(BJ)": {"core_hours": 3.78, "card_hours": 0.29}, "ωB97M-V": {"core_hours": 8.09, "card_hours": 0.62}, "searches, and other runs": {"core_hours": 1347.7, "card_hours": 0.32}}}